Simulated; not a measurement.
{"formula": "Zr5PtGa2", "space_group": "I4/mcm", "property": "Bader charges", "method": {"name": "r²SCAN, with Bader's analysis of the density", "program": "our DFT code", "known_error": "In our tests on over 100 crystals, our DFT code's and VASP's mean charges of an element differed by 0.01 e in the median, and by about 0.3 e at most, in perchlorates, where our DFT code's match a calculation with all the electrons."}, "notes": ["A Bader charge is not an oxidation state: in a salt it's usually smaller, and in an alloy it also counts how the atoms share the space.", "Our own script averages the atoms' charges, and gives any maximum of the density on a bond between two like atoms of a non-metal or metalloid to those atoms.", "Electrons between the atoms, as in an electride, count as an atom's unless the density has a maximum there.", "The values leave out spin–orbit coupling.", "The remaining notes are on the crystal's structure and ground state.", "r²SCAN can give a metal moments that are too large, or that the real one lacks, and can choose the wrong order."], "structure": {"cell": {"a": 7.062, "c": 12.888}, "sites": [["Zr", "4c", 0, 0, 0], ["Zr", "16l", 0.1671, 0.6671, 0.1508], ["Pt", "4a", 0, 0, 0.25], ["Ga", "8h", 0.3715, 0.8715, 0]], "relaxed_in": "r²SCAN", "starting_structure": "a calculated one from the Alexandria database"}, "values": {"mean_charges_e": {"Zr": 1.19, "Pt": -2.72, "Ga": -1.6}, "mean_basin_volumes_Å3": {"Zr": 17.0, "Pt": 31.0, "Ga": 22.2}}, "ground_state": {"method": "r²SCAN", "program": "our DFT code", "energy_above_hull_meV_per_atom": 65, "magnetic_order": "antiferromagnetic"}, "run_times": {"this_property": ["Our DFT code, r²SCAN single point with Bader charges (32 atoms, 144 k-points, spin-polarised): 4.5 min on 16 vCPUs (Intel Xeon)."]}}